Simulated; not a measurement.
{"formula": "MgAg4Ga4", "space_group": "C2/m", "property": "plasma frequency and Fermi velocity", "method": {"name": "r²SCAN", "program": "The DFT code and BoltzTraP2 26.3.1", "known_error": "In our tests on 28 metals, its plasma frequencies missed the measured ones by 13% in the median and were mostly too high, most of all in the magnets Fe and FeSn, at 1.7 and 2.6 times the measured."}, "notes": ["BoltzTraP2 interpolated the bands from 2684 irreducible k-points. The sums over the Fermi surface are at 300 K, without spin–orbit coupling. The plasma frequency is Drude's, unscreened. All electrons are taken to have one mean free path λ, which isn't calculated. Correlations that make electrons heavier are left out."], "values": {"plasma_frequency_eV": 6.57, "rms_fermi_velocity_1e5_m_per_s": 9.48, "resistivity_times_mean_free_path_1e-16_ohm_m2": 11.4, "lowest_plasma_frequency_eV": 6.39, "highest_plasma_frequency_eV": 6.76, "resistivity_times_mean_free_path_along_best_axis_1e-16_ohm_m2": 11.0, "resistivity_times_mean_free_path_along_worst_axis_1e-16_ohm_m2": 12.0}, "structure": {"cell": {"a": 9.088, "b": 4.127, "c": 8.592, "beta": 95.82}, "sites": [["Mg", "2a", 0, 0, 0], ["Ag", "4i", 0.0812, 0, 0.6608], ["Ag", "4i", 0.3182, 0, 0.1049], ["Ga", "4i", 0.213, 0, 0.3947], ["Ga", "4i", 0.3842, 0, 0.7875]], "relaxed_in": "r²SCAN", "starting_structure": "a calculated one from the Alexandria database"}, "ground_state": {"method": "r²SCAN", "program": "dft", "energy_above_hull_meV_per_atom": 76, "magnetic_order": "none"}, "notes_on_the_results": {"notes": ["The plasma frequency is 6.76 eV along b, 6.56 at 16° from [101] and 6.39 at 13° from [10−1], with a root mean square of 6.57. On their own k-mesh, these sums have 0.33 states per eV and atom at the Fermi level.", "The resistivity times λ is 11.0 × 10⁻¹⁶ Ω m² along b, 11.2 at 4° from [101] and 12.0 at 7° from [10−1], with a harmonic mean of 11.4."]}, "run_times": {"this_property": ["r²SCAN single point with band energies, 8 runs (9 atoms, 300 k-points): from 15 s (bands at 137 k-points) to 28 s (bands at 1,063 k-points) on 16 vCPUs (AMD EPYC), summing to 2.8 min.", "BoltzTraP2, band interpolation and Boltzmann transport, 4 runs (9 atoms, 5 bands): from 15 s (137 irreducible k-points) to 46 s (2,684 irreducible k-points) on 4 vCPUs (Intel Xeon), summing to 97 s.", "Together these used 52 vCPU-minutes."]}}